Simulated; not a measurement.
{"series": "On NiCl₂(10-14), one Ni atom takes one OH after another", "what_changes": "their number", "about": "These values are gathered from the members' own records, and the series may have further members that aren't given here. A pair of members is compared in the methods that have both. The methods disagree on it if two put it in opposite orders, each by more than any stated margin, and it's otherwise too close to tell if one is within that margin. Signs are counted likewise. A percentage is null where the mean size is within the margin. Agreement between methods doesn't show that they're right.", "quantities": [{"quantity": "the energy to take up the last ligand from its acid, in eV", "methods_and_checks": ["A model of a step in thermal atomic layer etching. Materials and reagents are varied systematically, so this pair needn't be a known or workable etch. Each value is the energy of its equation's right side less the left, so a large positive one is a very unfavourable step. What isn't in square brackets is a gas. Each gas is the one written molecule, though some would condense or form dimers, as those of Al and Ga do strongly. Plane-wave PAW DFT, with no zero-point terms. Learned potentials proposed the structures, r²SCAN+rVV10 converged them, and any other method is a single point on those. RPBE has no dispersion term, so can put a state that dispersion binds, as it does a large adsorbed molecule, far too high. This sort missed our check against the temperatures at which chlorosilanes and TiCl₄ begin to etch fluoride powders, which tests only an order. Over 17 cases, the energy of an atom's whole removal from one flat face in r²SCAN+rVV10 put 28 of 38 like pairs (74%) in the measured order, where the mark was 75% and chance gives 50%. Those cases rest on seven slabs, and no other ligand or sort of surface was tested. With two or more ligands on the atom, one search alone can miss a far lower form. "], "members": [{"member": "1", "note": "[surface] + H₂O → [Ni with 1 OH] + HCl. With 1 OH, 1 OH lies under the surface, and no way there was calculated. So that state's energy isn't that of binding on top.", "r²SCAN+rVV10": 0.31, "HSE06-D3(BJ)": 0.41, "rev-vdW-DF2": 0.45, "RPBE": 0.37, "ωB97M-V": 0.26}, {"member": "2", "note": "[Ni with 1 OH] + H₂O → [Ni with 2 OH] + HCl. With 1 OH, 1 OH lies under the surface, and no way there was calculated. So that state's energy isn't that of binding on top. With 2 OH, a form with a ligand on a neighbouring atom may lie lower. With 2 OH, 1 OH lies under the surface, and no way there was calculated. So that state's energy isn't that of binding on top. HSE06-D3(BJ) is less sure here.", "r²SCAN+rVV10": 0.39, "HSE06-D3(BJ)": 0.48, "rev-vdW-DF2": 0.5, "RPBE": 0.38, "ωB97M-V": 0.35}], "agreement": {"margin": 0.03, "all methods but RPBE": {"on_each_member's_sign": {"agree": 2, "disagree": 0}, "on_each_pair's_order": {"agree": 1, "disagree": 0}}, "all methods": {"on_each_member's_sign": {"agree": 2, "disagree": 0}, "on_each_pair's_order": {"agree": 0, "disagree": 0, "too_close_to_tell": 1}}, "HSE06-D3(BJ) against r²SCAN+rVV10": {"on_each_member's_sign": {"agree": 2, "disagree": 0}, "on_each_pair's_order": {"agree": 1, "disagree": 0}, "mean_difference": 0.095, "mean_absolute_difference_as_percent_of_the_mean_size": 27.1, "mean_absolute_difference_in_changes_between_members_as_percent_of_their_mean_size": 12.5}, "rev-vdW-DF2 against r²SCAN+rVV10": {"on_each_member's_sign": {"agree": 2, "disagree": 0}, "on_each_pair's_order": {"agree": 1, "disagree": 0}, "mean_difference": 0.125, "mean_absolute_difference_as_percent_of_the_mean_size": 35.7, "mean_absolute_difference_in_changes_between_members_as_percent_of_their_mean_size": 37.5}, "ωB97M-V against r²SCAN+rVV10": {"on_each_member's_sign": {"agree": 2, "disagree": 0}, "on_each_pair's_order": {"agree": 1, "disagree": 0}, "mean_difference": -0.045, "mean_absolute_difference_as_percent_of_the_mean_size": 12.9, "mean_absolute_difference_in_changes_between_members_as_percent_of_their_mean_size": 12.5}, "RPBE against r²SCAN+rVV10": {"on_each_member's_sign": {"agree": 2, "disagree": 0}, "on_each_pair's_order": {"agree": 0, "disagree": 0, "too_close_to_tell": 1}, "mean_difference": 0.025, "mean_absolute_difference_as_percent_of_the_mean_size": 10.0, "mean_absolute_difference_in_changes_between_members_as_percent_of_their_mean_size": 87.5}}}, {"quantity": "the energy for the atom to leave with its ligands, in eV", "methods_and_checks": ["A model of a step in thermal atomic layer etching. Materials and reagents are varied systematically, so this pair needn't be a known or workable etch. Each value is the energy of its equation's right side less the left, so a large positive one is a very unfavourable step. What isn't in square brackets is a gas. Each gas is the one written molecule, though some would condense or form dimers, as those of Al and Ga do strongly. Plane-wave PAW DFT, with no zero-point terms. Learned potentials proposed the structures, r²SCAN+rVV10 converged them, and any other method is a single point on those. RPBE has no dispersion term, so can put a state that dispersion binds, as it does a large adsorbed molecule, far too high. This sort missed our check against the temperatures at which chlorosilanes and TiCl₄ begin to etch fluoride powders, which tests only an order. Over 17 cases, the energy of an atom's whole removal from one flat face in r²SCAN+rVV10 put 28 of 38 like pairs (74%) in the measured order, where the mark was 75% and chance gives 50%. Those cases rest on seven slabs, and no other ligand or sort of surface was tested. With two or more ligands on the atom, one search alone can miss a far lower form. "], "members": [{"member": "1", "note": "[Ni with 1 OH] → [vacancy] + NiCl(OH). With 1 OH, 1 OH lies under the surface, and no way there was calculated. So that state's energy isn't that of binding on top.", "r²SCAN+rVV10": 3.93, "HSE06-D3(BJ)": 3.74, "rev-vdW-DF2": 3.0, "RPBE": 1.76, "ωB97M-V": 4.02}, {"member": "2", "note": "[Ni with 2 OH] → [vacancy] + Ni(OH)₂. With 2 OH, a form with a ligand on a neighbouring atom may lie lower. With 2 OH, 1 OH lies under the surface, and no way there was calculated. So that state's energy isn't that of binding on top. HSE06-D3(BJ) is less sure here.", "r²SCAN+rVV10": 4.4, "HSE06-D3(BJ)": 4.18, "rev-vdW-DF2": 3.28, "RPBE": 2.2, "ωB97M-V": 4.57}], "agreement": {"margin": 0.03, "all methods but RPBE": {"on_each_member's_sign": {"agree": 2, "disagree": 0}, "on_each_pair's_order": {"agree": 1, "disagree": 0}}, "all methods": {"on_each_member's_sign": {"agree": 2, "disagree": 0}, "on_each_pair's_order": {"agree": 1, "disagree": 0}}, "HSE06-D3(BJ) against r²SCAN+rVV10": {"on_each_member's_sign": {"agree": 2, "disagree": 0}, "on_each_pair's_order": {"agree": 1, "disagree": 0}, "mean_difference": -0.205, "mean_absolute_difference_as_percent_of_the_mean_size": 4.9, "mean_absolute_difference_in_changes_between_members_as_percent_of_their_mean_size": 6.4}, "rev-vdW-DF2 against r²SCAN+rVV10": {"on_each_member's_sign": {"agree": 2, "disagree": 0}, "on_each_pair's_order": {"agree": 1, "disagree": 0}, "mean_difference": -1.03, "mean_absolute_difference_as_percent_of_the_mean_size": 24.6, "mean_absolute_difference_in_changes_between_members_as_percent_of_their_mean_size": 40.4}, "ωB97M-V against r²SCAN+rVV10": {"on_each_member's_sign": {"agree": 2, "disagree": 0}, "on_each_pair's_order": {"agree": 1, "disagree": 0}, "mean_difference": 0.13, "mean_absolute_difference_as_percent_of_the_mean_size": 3.1, "mean_absolute_difference_in_changes_between_members_as_percent_of_their_mean_size": 17.0}, "RPBE against r²SCAN+rVV10": {"on_each_member's_sign": {"agree": 2, "disagree": 0}, "on_each_pair's_order": {"agree": 1, "disagree": 0}, "mean_difference": -2.19, "mean_absolute_difference_as_percent_of_the_mean_size": 52.5, "mean_absolute_difference_in_changes_between_members_as_percent_of_their_mean_size": 6.4}}}, {"quantity": "the energy of the whole removal from this site, in eV", "methods_and_checks": ["A model of a step in thermal atomic layer etching. Materials and reagents are varied systematically, so this pair needn't be a known or workable etch. Each value is the energy of its equation's right side less the left, so a large positive one is a very unfavourable step. What isn't in square brackets is a gas. Each gas is the one written molecule, though some would condense or form dimers, as those of Al and Ga do strongly. Plane-wave PAW DFT, with no zero-point terms. Learned potentials proposed the structures, r²SCAN+rVV10 converged them, and any other method is a single point on those. RPBE has no dispersion term, so can put a state that dispersion binds, as it does a large adsorbed molecule, far too high. This sort missed our check against the temperatures at which chlorosilanes and TiCl₄ begin to etch fluoride powders, which tests only an order. Over 17 cases, the energy of an atom's whole removal from one flat face in r²SCAN+rVV10 put 28 of 38 like pairs (74%) in the measured order, where the mark was 75% and chance gives 50%. Those cases rest on seven slabs, and no other ligand or sort of surface was tested. With two or more ligands on the atom, one search alone can miss a far lower form. "], "members": [{"member": "1", "note": "[surface] + H₂O → [vacancy] + NiCl(OH) + HCl.", "r²SCAN+rVV10": 4.23, "HSE06-D3(BJ)": 4.15, "rev-vdW-DF2": 3.46, "RPBE": 2.13, "ωB97M-V": 4.29}, {"member": "2", "note": "[surface] + 2 H₂O → [vacancy] + Ni(OH)₂ + 2 HCl.", "r²SCAN+rVV10": 5.1, "HSE06-D3(BJ)": 5.07, "rev-vdW-DF2": 4.23, "RPBE": 2.94, "ωB97M-V": 5.18}], "agreement": {"margin": 0.03, "all methods but RPBE": {"on_each_member's_sign": {"agree": 2, "disagree": 0}, "on_each_pair's_order": {"agree": 1, "disagree": 0}}, "all methods": {"on_each_member's_sign": {"agree": 2, "disagree": 0}, "on_each_pair's_order": {"agree": 1, "disagree": 0}}, "HSE06-D3(BJ) against r²SCAN+rVV10": {"on_each_member's_sign": {"agree": 2, "disagree": 0}, "on_each_pair's_order": {"agree": 1, "disagree": 0}, "mean_difference": -0.055, "mean_absolute_difference_as_percent_of_the_mean_size": 1.2, "mean_absolute_difference_in_changes_between_members_as_percent_of_their_mean_size": 5.7}, "rev-vdW-DF2 against r²SCAN+rVV10": {"on_each_member's_sign": {"agree": 2, "disagree": 0}, "on_each_pair's_order": {"agree": 1, "disagree": 0}, "mean_difference": -0.82, "mean_absolute_difference_as_percent_of_the_mean_size": 17.6, "mean_absolute_difference_in_changes_between_members_as_percent_of_their_mean_size": 11.5}, "ωB97M-V against r²SCAN+rVV10": {"on_each_member's_sign": {"agree": 2, "disagree": 0}, "on_each_pair's_order": {"agree": 1, "disagree": 0}, "mean_difference": 0.07, "mean_absolute_difference_as_percent_of_the_mean_size": 1.5, "mean_absolute_difference_in_changes_between_members_as_percent_of_their_mean_size": 2.3}, "RPBE against r²SCAN+rVV10": {"on_each_member's_sign": {"agree": 2, "disagree": 0}, "on_each_pair's_order": {"agree": 1, "disagree": 0}, "mean_difference": -2.13, "mean_absolute_difference_as_percent_of_the_mean_size": 45.7, "mean_absolute_difference_in_changes_between_members_as_percent_of_their_mean_size": 6.9}}}, {"quantity": "the energy of the whole removal from the bulk crystal, in eV", "methods_and_checks": ["A model of a step in thermal atomic layer etching. Materials and reagents are varied systematically, so this pair needn't be a known or workable etch. Each value is the energy of its equation's right side less the left, so a large positive one is a very unfavourable step. What isn't in square brackets is a gas. Each gas is the one written molecule, though some would condense or form dimers, as those of Al and Ga do strongly. Plane-wave PAW DFT, with no zero-point terms. Learned potentials proposed the structures, r²SCAN+rVV10 converged them, and any other method is a single point on those. RPBE has no dispersion term, so can put a state that dispersion binds, as it does a large adsorbed molecule, far too high. This sort missed our check against the temperatures at which chlorosilanes and TiCl₄ begin to etch fluoride powders, which tests only an order. Over 17 cases, the energy of an atom's whole removal from one flat face in r²SCAN+rVV10 put 28 of 38 like pairs (74%) in the measured order, where the mark was 75% and chance gives 50%. Those cases rest on seven slabs, and no other ligand or sort of surface was tested. With two or more ligands on the atom, one search alone can miss a far lower form. "], "members": [{"member": "1", "note": "[Ni's share of the crystal] + H₂O → NiCl(OH) + HCl.", "r²SCAN+rVV10": 3.42, "HSE06-D3(BJ)": 3.41, "rev-vdW-DF2": 2.74, "RPBE": 1.63, "ωB97M-V": 3.44}, {"member": "2", "note": "[Ni's share of the crystal] + 2 H₂O → Ni(OH)₂ + 2 HCl.", "r²SCAN+rVV10": 4.29, "HSE06-D3(BJ)": 4.33, "rev-vdW-DF2": 3.51, "RPBE": 2.44, "ωB97M-V": 4.33}], "agreement": {"margin": 0.03, "all methods but RPBE": {"on_each_member's_sign": {"agree": 2, "disagree": 0}, "on_each_pair's_order": {"agree": 1, "disagree": 0}}, "all methods": {"on_each_member's_sign": {"agree": 2, "disagree": 0}, "on_each_pair's_order": {"agree": 1, "disagree": 0}}, "HSE06-D3(BJ) against r²SCAN+rVV10": {"on_each_member's_sign": {"agree": 2, "disagree": 0}, "on_each_pair's_order": {"agree": 1, "disagree": 0}, "mean_difference": 0.015, "mean_absolute_difference_as_percent_of_the_mean_size": 0.6, "mean_absolute_difference_in_changes_between_members_as_percent_of_their_mean_size": 5.7}, "rev-vdW-DF2 against r²SCAN+rVV10": {"on_each_member's_sign": {"agree": 2, "disagree": 0}, "on_each_pair's_order": {"agree": 1, "disagree": 0}, "mean_difference": -0.73, "mean_absolute_difference_as_percent_of_the_mean_size": 18.9, "mean_absolute_difference_in_changes_between_members_as_percent_of_their_mean_size": 11.5}, "ωB97M-V against r²SCAN+rVV10": {"on_each_member's_sign": {"agree": 2, "disagree": 0}, "on_each_pair's_order": {"agree": 1, "disagree": 0}, "mean_difference": 0.03, "mean_absolute_difference_as_percent_of_the_mean_size": 0.8, "mean_absolute_difference_in_changes_between_members_as_percent_of_their_mean_size": 2.3}, "RPBE against r²SCAN+rVV10": {"on_each_member's_sign": {"agree": 2, "disagree": 0}, "on_each_pair's_order": {"agree": 1, "disagree": 0}, "mean_difference": -1.82, "mean_absolute_difference_as_percent_of_the_mean_size": 47.2, "mean_absolute_difference_in_changes_between_members_as_percent_of_their_mean_size": 6.9}}}]}